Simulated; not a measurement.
{"formula": "CuRhAsO6", "space_group": "Cc", "property": "electric field gradients and quadrupole couplings", "method": {"name": "r²SCAN+U (U = 3 eV on Cu)", "program": "dft", "known_error": "In our tests on 74 crystals, none a known magnet or with a U, 83 quadrupole couplings lay typically 10% from the measured ones, but small ones can be far off, and in four salts with nearly degenerate d orbitals Fe's Mössbauer splittings were mostly 1.6 to 3 times too large."}, "notes": ["The gradients are for atoms at rest. Vzz is the tensor's principal value of largest size. A coupling is the size of eQVzz/h, for the isotope's tabulated quadrupole moment Q (Stone, IAEA, INDC(NDS)-0833, 2021). A site's number counts its element's sites in the structure's order.", "The gradients are those of the magnetic state, whose order, uneven filling of the orbitals or slight distortion can give a site a gradient or an asymmetry that the structure's symmetry forbids. Where it makes a site's atoms differ, the largest is given. An NQR line leaves out the hyperfine field of that order, which would split it.", "The remaining notes are on the crystal's structure and ground state.", "r²SCAN+U can choose the wrong magnetic order, or give one to a crystal that really has none.", "Where Cu is beyond divalent, the gap and the moments can be false: r²SCAN with a U gave both to LaCuO₃, whose films are paramagnetic metals (Wang et al., arXiv:2504.07369, 2025).", "With a U, an order of the d orbitals can distort a crystal far more than it really does."], "caution": "Some of these results are doubtful; see the notes after them.", "values": {"sites": {"Cu": {"Vzz_1e21_V_per_m2": -21.5, "asymmetry": 0.21, "Vzz_axis": "at 89° to its shortest bond (to O)", "isotope": "63Cu", "quadrupole_coupling_size_MHz": 115, "highest_NQR_line_MHz": 57.7}, "Rh": {"Vzz_1e21_V_per_m2": 7.01, "asymmetry": 0.21}, "As": {"Vzz_1e21_V_per_m2": 2.74, "asymmetry": 0.26, "isotope": "75As", "quadrupole_coupling_size_MHz": 20.6, "highest_NQR_line_MHz": 10.4}, "O1": {"Vzz_1e21_V_per_m2": -5.59, "asymmetry": 0.91, "isotope": "17O", "quadrupole_coupling_size_MHz": 3.46, "highest_NQR_line_MHz": 0.93}, "O2": {"Vzz_1e21_V_per_m2": -11.7, "asymmetry": 0.34, "isotope": "17O", "quadrupole_coupling_size_MHz": 7.24, "highest_NQR_line_MHz": 2.12}, "O3": {"Vzz_1e21_V_per_m2": -9.37, "asymmetry": 0.45, "isotope": "17O", "quadrupole_coupling_size_MHz": 5.8, "highest_NQR_line_MHz": 1.68}, "O4": {"Vzz_1e21_V_per_m2": -9.89, "asymmetry": 0.38, "isotope": "17O", "quadrupole_coupling_size_MHz": 6.12, "highest_NQR_line_MHz": 1.79}, "O5": {"Vzz_1e21_V_per_m2": -11.3, "asymmetry": 0.3, "isotope": "17O", "quadrupole_coupling_size_MHz": 7.03, "highest_NQR_line_MHz": 2.07}, "O6": {"Vzz_1e21_V_per_m2": -5.41, "asymmetry": 0.97, "isotope": "17O", "quadrupole_coupling_size_MHz": 3.35, "highest_NQR_line_MHz": 0.89}}}, "structure": {"cell": {"a": 5.064, "b": 8.394, "c": 8.772, "beta": 95.66}, "sites": [["Cu", "4a", 0, 0.0003, 0], ["Rh", "4a", 0.0012, 0.3373, 0.7512], ["As", "4a", 0.0008, 0.327, 0.2508], ["O", "4a", 0.123, 0.4898, 0.1359], ["O", "4a", 0.1496, 0.1769, 0.1342], ["O", "4a", 0.1766, 0.1716, 0.6367], ["O", "4a", 0.3227, 0.3263, 0.3667], ["O", "4a", 0.3495, 0.3229, 0.8684], ["O", "4a", 0.3768, 0.0111, 0.8656]], "relaxed_in": "r²SCAN+U (U = 3 eV on Cu)", "starting_structure": "a calculated one from the Alexandria database"}, "ground_state": {"method": "r²SCAN+U", "program": "dft", "energy_above_hull_meV_per_atom": 106, "magnetic_order": "antiferromagnetic"}, "notes_on_the_results": {"notes": ["By Löwdin's projections, Cu's d orbitals hold 9.20 electrons, and dxy + dx²−y² − (dxz + dyz)/2 − dz² is −0.69, with z along the axis of Vzz. These counts move charge from anions to cations, so they compare only between sites with like neighbours, and to about 0.03 electron. A positive imbalance makes Vzz more positive, but uneven p orbitals, which aren't counted, often outweigh it.", "Where the asymmetry is near 1, Vzz's sign and axis say little.", "The remaining notes are on the crystal's structure and ground state.", "The crystal's structure is within 0.1 Å of space group C2/c.", "The crystal's relaxation began in space group P-31c with 18 atoms in the primitive cell, and didn't keep that symmetry.", "The electrons with a U may settle in several states, and this is the lowest that a search found in this cell.", "The crystal has moments on Rh, which has no U, and in our tests on such compounds so narrow a gap in r²SCAN+U was typically a seventh of HSE06's.", "The ground state leaves out spin–orbit coupling, which is strong on Rh, and can change or remove the moments, and with them the order and any gap."]}, "run_times": {"this_property": ["r²SCAN+U single point with electric field gradients (18 atoms, 216 k-points, spin-polarised): 90 s on 16 vCPUs (AMD EPYC).", "r²SCAN+U single point (18 atoms, 216 k-points, spin-polarised): 98 s on 16 vCPUs (AMD EPYC).", "Together these used 50 vCPU-minutes."]}}